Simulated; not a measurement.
{"formula": "MgTi2O5", "space_group": "Cmcm", "property": "point defect", "of": {"defect": "F on O's site", "site": ["O", "4c", 0, 0.7832, 0.25]}, "method": {"name": "r²SCAN supercell at one k-point, searched from several starting structures in PBEsol, corrected for its size, and set against HSE06's band edges", "program": "VASP 6.6.1, with our DFT code for the band edges and the permittivity, and pydefect 0.10.1 for the correction", "known_error": "Twenty donors' levels were 0.15 eV from measured ones on average, but the seven deeper than 0.1 eV were 0.4 off and the worst 1.4; formation energies were 0.5 eV off for Schottky and Frenkel pairs, nearly all in halides, and a like calculation of neutral oxygen vacancies was 0.8 eV off."}, "notes": ["Only the nearest neighbours are listed, so longer bonds may be left out. In such a compound of Ti, HSE06's gap may be too wide as well as too narrow, and the levels' depths err with it. The edges' error also passes into the formation energies of charged states, and of those with a shallow or localised carrier.", "The remaining notes are on the crystal's structure and ground state.", "In a wide-gap oxide of Ti, V, Nb, Ta, Mo or W, the gap in r²SCAN is typically 0 to 15% below the measured edge of absorption, by our tests."], "structure": {"cell": {"a": 3.729, "b": 9.725, "c": 10.015}, "sites": [["Mg", "4c", 0, 0.196, 0.25], ["Ti", "8f", 0, 0.1328, 0.5672], ["O", "4c", 0, 0.7832, 0.25], ["O", "8f", 0, 0.0465, 0.113], ["O", "8f", 0, 0.3137, 0.0623]], "relaxed_in": "r²SCAN", "starting_structure": "a calculated one from the Materials Project"}, "values": {"host_band_gap_eV": 4.48, "stable_charges": [1, 0], "further_charges_may_be_stable": true, "transition_levels": [{"charges": "+1/0", "above_valence_band_eV": 4.04, "below_conduction_band_eV": 0.44, "kind": "electron localised at the defect"}], "formation_energy_with_fermi_level_at_valence_band_top_eV": {"+1": -3.36, "0": 0.69}, "formation_energy_with_fermi_level_in_mid_gap_eV": -1.12, "growth_for_these_energies": {"favours_the_defect": "most", "chemical_potentials_from_elements_at_0_K_eV": {"F": -4.57, "O": -3.85}, "in_equilibrium_with": ["solid MgTiO₃ from the Materials Project", "solid MgF₂ from the Materials Project", "solid Mg₁₁Ti₂₅O₆₀ from the Materials Project"]}, "unpaired_electrons": {"+1": 0, "0": 1}, "capture_of_a_carrier": {"charge_before": 0, "captures": "hole", "zero_phonon_line_eV": 4.04, "relaxation_energy_eV": 0.48, "mean_phonon_energy_meV": 80, "huang_rhys_factor": 6.0, "classical_barrier_to_nonradiative_capture_eV": 6.62, "emission_peak_if_radiative_eV": 3.56, "emission_width_at_300_K_eV": 0.48}}, "ground_state": {"method": "r²SCAN", "program": "our DFT code", "energy_above_hull_meV_per_atom": 0, "magnetic_order": "none"}, "notes_on_the_results": {"notes": ["Charges from +1 to −1 were calculated, in a supercell of 80 atoms whose images lie 9.7 Å apart. There, at one mean-value k-point, away from Γ, VASP relaxed ten defect structures with PBEsol, and then, with r²SCAN, the best at each charge that the defect held. A relaxation stops, often at its first step in the second functional, once it is predicted to gain under 4 meV more in the first or 8 meV in the second, and that gain is counted. One that runs out of steps may have up to 50 meV left. The size correction (after Kumagai and Oba) uses a static permittivity of 19 to 27 by axis. Of three sites it is on the one that is lowest at a charge of +1, by 0.03 and 0.28 eV in PBEsol. Its other charges were started only there, and on another site its levels may differ.", "Aligned by the mean electrostatic potential, HSE06's valence-band top lies 0.66 eV below r²SCAN's, and its conduction-band bottom 0.58 eV above r²SCAN's, whose gap is 3.24 eV with the supercell's settings. Unless it is said below, a deep level stays put while those edges move, so its depth changes by that edge's shift.", "At the level (+1/0) the electron is localised on a single Ti (one with 6 O neighbours). Its energy is taken from the orbital that it fills, in the distorted cell with that orbital empty, since r²SCAN would spread it out, and moves with the conduction-band bottom from r²SCAN to HSE06. It isn't known whether the defect can turn negative, since no starting structure put a second electron into the first one's distortion.", "At a charge of +1, it has 2 Mg at 2.04 Å and 2 Ti at 2.27 Å, where O had 2 Ti at 2.00 Å and 2 Mg at 2.05 Å. At a charge of 0 the defect has the localised electron. 46% of its orbital is on one Ti, with 33% in all on three more Ti nearby. The first Ti's 6 bonds to O, of 1.88 to 2.09 Å, change by between −0.02 and +0.08 Å.", "At a charge of 0 the defect can capture a hole from the valence-band top, which frees 4.04 eV. The atoms then move, by 0.8 amu^½ Å in mass-weighted distance, and give 0.48 eV to phonons, so the emission peaks at 3.56 eV. Of that relaxation, 0.29 eV is the correction for the cell's size, mostly for the ions' polarisation beyond it. The motion and its forces are only those within the cell. By the forces that set off that motion, the phonons' mean energy is 80 meV, and so the Huang–Rhys factor is 6.0. That makes the band 0.46 eV wide at half its height in the cold, and 0.48 eV at 300 K. The two states' parabolas cross 6.6 eV up, which is the classical barrier to capture without light. Any error in HSE06's gap passes into these energies. Stiff modes rule the phonons' mean energy, so the Huang–Rhys factor is a lower bound. The hole is taken from its band's edge, though by this method it first traps itself in this crystal, by 0.59 eV, which would lower the zero-phonon line by as much. In our tests in GaN, this method's emission peaks were 0.15 to 0.9 eV too low.", "By this method an electron also traps itself in the perfect crystal, by 0.24 eV, so no more than the rest of its depth binds it to the defect.", "F₂ and O₂ are taken as no richer than at 1000 K and 1 bar, and all else is at 0 K. With the Fermi level less than 3.36 eV above the valence-band top its energy is below zero, so it would form until it had pushed the Fermi level back."]}, "run_times": {"this_property": ["Our DFT code, r²SCAN single point (16 atoms, 48 k-points): 5 s on 4 vCPUs (AMD EPYC).", "Our DFT code, HSE06 single point with band energies (16 atoms, 30 k-points, bands at 3 k-points): 40 s on 16 vCPUs (AMD EPYC).", "Our DFT code, r²SCAN single point with band energies (16 atoms, 108 k-points, bands at 4 k-points): 7 s on 4 vCPUs (AMD EPYC).", "Our DFT code, r²SCAN DFPT Γ-point phonons, permittivity and Born charges with their ground state (16 atoms, 48 k-points, further k-points of its own for the field's response): 28 s on 16 vCPUs (AMD EPYC).", "pydefect, finite-size charge corrections, 12 runs: 2 to 6 s each on 4 vCPUs (AMD EPYC), summing to 37 s.", "Its runs, timed or not, include those on the perfect crystal, and any on an element, but not those behind its hull of competing phases."]}}